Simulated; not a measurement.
{"formula": "PdVTe2", "space_group": "Pmna", "property": "relaxed structure and formation energy", "method": {"name": "r²SCAN+rVV10", "program": "dft", "known_error": "On layered crystals in our tests, it missed measured formation enthalpies by 0.08 eV per atom and volumes by 1.9% on average. Its competing phases and elements may have used any of our builds. Put on one zero, their energies agreed within 0.13 meV per atom in nine of ten, but about one magnetic run in fifty ended in another state."}, "notes": ["A learned potential took the relaxation's first steps, and DFT finished it. No distortion of lower symmetry was looked for, except any that an order of spins or orbitals brings, so the crystal may be unstable against one.", "The values with spin–orbit coupling rest on a further run, with no atom moved and the spins started along c. All the others leave it out.", "The hull is built from a list of measured and predicted phases of these elements, in the same method. Most of those were relaxed by a learned potential and then loosely by DFT, which in a few left the potential's cell as it was.", "In our tests the cohesive energies of 22 transition metals missed by 0.4 eV per atom on average, and a compound carries its elements' errors in proportion.", "The states at the Fermi level are averaged over about 0.1 eV.", "A label such as Te1 counts that element's sites, in the structure's order.", "The formation energy is relative to fcc Pd (ferromagnetic in r²SCAN+rVV10, unlike the real metal; the moments lower that metal by about 10 meV per Pd atom), bcc V and trigonal Te.", "Our list of phases has no other structure of this formula, so none was compared.", "A non-collinear magnetic order, of which none was calculated, may be lower.", "r²SCAN+rVV10 can give a metal moments that are too large, or that the real one lacks, and can choose the wrong order."], "caution": "Some of these results are doubtful; see the notes after them.", "structure": {"cell": {"a": 8.427, "b": 7.178, "c": 6.237}, "sites": [["Pd", "4h", 0, 0.1343, 0.1555], ["V", "4e", 0.2872, 0, 0], ["Te", "4g", 0.25, 0.3303, 0.25], ["Te", "4h", 0, 0.2189, 0.7304]], "relaxed_in": "r²SCAN+rVV10", "before_relaxation": {"source": "a calculated one, made by putting other elements into a structure from the Materials Project or the Crystallography Open Database and relaxing it with the learned potential PET-OMat", "space_group": "Pmna", "cell": {"a": 8.444, "b": 7.572, "c": 6.252}, "sites": [["Pd", "4h", 0, 0.1255, 0.1483], ["V", "4e", 0.2952, 0, 0], ["Te", "4g", 0.25, 0.3097, 0.25], ["Te", "4h", 0, 0.2097, 0.7177]]}}, "values": {"formation_energy_eV_per_atom": -0.367, "energy_above_hull_meV_per_atom": 142, "cohesive_energy_eV_per_atom": 3.96, "band_gap_eV": 0.0, "states_at_fermi_level_per_eV_per_atom": 0.36, "unenhanced_sommerfeld_coefficient_mJ_per_K2_per_mol_of_atoms": 0.84, "density_g_per_cm3": 7.26, "volume_Å3_per_atom": 23.58, "magnetic_order": "antiferromagnetic", "kind_of_order_is_decided_in_this_method": true, "net_moment_μB_per_formula_unit": 0.0, "formation_energy_with_spin_orbit_eV_per_atom": -0.363, "band_gap_with_spin_orbit_eV": 0.0, "states_at_fermi_level_with_spin_orbit_per_eV_per_atom": 0.39, "dimensions_of_bonding": 2, "is_polar": false, "nearest_neighbours_Å": {"Pd–Te": 2.6, "Pd–V": 2.78}, "neighbours": {"Pd": "4 Te (2 at 2.60, 1 at 2.63 and 1 at 2.72 Å), 1 Pd at 2.73 Å and 4 V (2 at 2.78 and 2 at 2.96 Å) [PdTe₄ tetrahedron, angles 96 to 119°; 1 more Te at 3.64 Å]", "V": "4 Pd (2 at 2.78 and 2 at 2.96 Å), 6 Te (2 at 2.78, 2 at 2.85 and 2 at 3.34 Å) and 2 V at 3.18 Å [VTe₆ octahedron, uneven bonds, angles 79 to 105°]", "Te1": "2 Pd at 2.60 Å and 2 V at 2.85 Å", "Te2": "2 Pd at 2.63 and 2.72 Å and 4 V (2 at 2.78 and 2 at 3.34 Å)"}, "lowest_mixture_of_other_formulas": [{"formula": "V3Te4", "space_group": "C2/m", "share_of_atoms": 0.583, "formation_energy_eV_per_atom": -0.595, "structure_is_from": "the Materials Project"}, {"formula": "Pd3Te2", "space_group": "R32", "share_of_atoms": 0.417, "formation_energy_eV_per_atom": -0.389, "structure_is_from": "OQMD"}], "energy_above_that_mixture_meV_per_atom": 142}, "notes_on_the_results": {"notes": ["Through its 4 Te, Pd shares faces with 2 V, edges with 1 Pd and 2 V, and corners with 2 Pd (Pd–Te–Pd 115°) and 2 V. Through its 6 Te, V shares faces with 2 Pd and 2 V, edges with 2 Pd and 2 V, and corners with 2 Pd and 4 V (V–Te–V 117°).", "The strongest bonds, judged by their lengths, form layers, and the shortest contact between those is Te–Te at 3.86 Å.", "Against the structure on which the magnetic orders were first compared, the lowest one's relaxation strains the crystal by up to 1.3% and shifts atoms by up to 0.08 Å."]}, "run_times": {"relaxation_and_ground_state": ["r²SCAN+rVV10 single point, 19 runs: from 21 s (16 atoms, 24 k-points, spin-polarised) to 8.3 min (32 atoms, 48 k-points, spin-polarised, light settings) on 4 vCPUs, summing to 35 min.", "r²SCAN+rVV10 single point, 3 runs (spin-polarised, light settings): from 26 s (16 atoms, 96 k-points) to 40 s (32 atoms, 48 k-points) on 16 vCPUs, summing to 95 s.", "r²SCAN+rVV10 single point (32 atoms, 54 k-points, spin-polarised, light settings): 4 s on one H100 GPU.", "r²SCAN+rVV10 relaxation, 2 runs (16 atoms, 120 k-points, spin-polarised): 3.5 min (7 steps) and 3.6 min (8 steps) on 4 vCPUs (Intel Xeon 6975P-C).", "r²SCAN+rVV10 relaxation, 3 runs (spin-polarised): from 1.9 min (32 atoms, 54 k-points, 8 steps) to 2.6 min (32 atoms, 60 k-points, 7 steps) on 16 vCPUs, summing to 6.8 min.", "r²SCAN+rVV10 relaxation, 3 runs (spin-polarised): from 6 s (16 atoms, 256 k-points, 3 steps) to 7 s (32 atoms, 128 k-points, 3 steps) on one H100 GPU, summing to 19 s.", "r²SCAN+rVV10 single point with band energies (16 atoms, 256 k-points, bands at 138 k-points, spin-polarised): 1.7 min on 16 vCPUs (AMD EPYC).", "r²SCAN+rVV10 single point with density of states (16 atoms, 54 k-points, 432-point k-mesh for the density of states, spin-polarised): 42 s on 16 vCPUs (AMD EPYC).", "r²SCAN+rVV10+SOC single point with density of states (16 atoms, 54 k-points, 432-point k-mesh for the density of states): 2.6 min on 16 vCPUs (AMD EPYC).", "Together these used 6.3 vCPU-hours and 23 s of an H100."]}}